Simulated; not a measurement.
{"material": "amorphous Si₇₀C₁₃H₁₂N₅ at 2.350 g/cm³", "nominal_atomic_percent": {"C": 13.0, "H": 12.0, "N": 5.0, "Si": 70.0}, "how_its_cells_were_made": "Learned potentials (NEPs) cooled 6 melts of about 108 atoms (starting temperature 2800 to 3200 K) at 6.1 to 110 K/ps, at the stated density. Of several coolings of each, the amorphous one of lowest energy was annealed by the learned potential PET-MAD. The amorphous ones were 1 from NEP89 and 5 from the NEP fitted to PBEsol. VASP, in r²SCAN+rVV10 without spin, then relaxed each glass's atoms at 0 K. Springs hindered gas molecules from forming while it was hot. The density is an input. So fast a quench leaves far more dangling bonds than a real film has, and the composition may really crystallise or unmix.", "cells": 6, "density": {"method": "It's an input.", "g_per_cm3": 2.35}, "pressure": {"method": "The static pressure at that density, in r²SCAN+rVV10 by our DFT code.", "known_error": "It was within 1.5 GPa of VASP's in 19 films. It depends on the quench, and isn't a prediction of a deposited film's stress.", "gpa": -0.9}, "thermal_conductivity": {"method": "Calculated by the harmonic theory of Allen and Feldman, in r²SCAN+rVV10 without spin, by our plane-wave PAW DFT code. That relaxed each cell's atoms again at its volume, to 0.003 eV/Å, and found its force constants by perturbation theory, at 500 eV and the k-point (¼, ¼, ¼). They were interpolated to 4×4×4 wavevectors, with the long-ranged forces of the Born charges. Those forces are left out in cells 3, 4, 5 and 6, where the filled and empty levels at that k-point, which may be a defect's, lie within 0.5 eV, and the levels there are smeared by 0.05 eV. A mode's diffusivity sums its couplings to the others by the heat flux, and we gave that sum's delta function a Gaussian's standard deviation of 1.2 to 1.3 meV, which is four spacings of the lower half of the modes. The modes have Bose–Einstein statistics, and the structure is frozen at every temperature. Anharmonicity, the long free paths of sound waves, any electrons' heat and a film's interfaces are left out.", "known_error": "It failed its check, and can read far too low. For 17 films of silicon nitride, silicon and carbon at room temperature, it gave a median 0.7 of the measured value, and 0.4 to 1.0 for eight in ten. It told them apart no better than one constant does. Hydrogenated silicon came out at a third of the measured value, and a bulk diamond-like carbon at under a tenth. Three carbon films read 0.8 to 1.5 at room temperature, and 0.4 to 0.9 at 100 K.", "numerical_tests": "In tests on ten networks' cells, more k-points moved the value at 300 K by 1% or less, and the Born charges' forces by up to 3%. Twice the atoms raised silicon's by 11%. VASP's force constants, with our own sum, agreed within about 1% in one cell.", "cautions": ["Some of these results are doubtful; see the notes after them."], "at_300_k_w_per_m_k": 0.692, "its_standard_error_over_the_cells": 0.01, "by_cell_at_300_k_w_per_m_k": {"1": 0.668, "2": 0.702, "3": 0.738, "4": 0.688, "5": 0.679, "6": 0.677}, "thermal_diffusivity_at_300_k_mm2_per_s": 0.383, "by_temperature_w_per_m_k": {"100 K": 0.377, "150 K": 0.518, "200 K": 0.604, "250 K": 0.657, "300 K": 0.692, "400 K": 0.731, "500 K": 0.752, "600 K": 0.764}, "notes_on_the_results": {"cautions": ["In every cell, halving or doubling the Gaussian changes the value at 100 K by 12 to 18%."]}}, "minimum_thermal_conductivity": {"method": "Cahill and Pohl's formula, for comparison, with the speeds of sound from Voigt's averages of VASP's r²SCAN+rVV10 elastic constants. For those a learned potential proposed how the ions follow a strain.", "known_error": "For 17 films, the value at 300 K was a median 0.75 of the measured one, and 0.55 to 1.5 for eight in ten. It told them apart no better than one constant does.", "longitudinal_and_transverse_speeds_km_per_s": [7.92, 4.68], "at_300_k_w_per_m_k": 1.2, "at_high_temperature_w_per_m_k": 1.5}, "thermodynamics": {"method": "Our harmonic sums over the same r²SCAN+rVV10 modes of our DFT code, at constant volume.", "known_error": "They weren't checked against measurements. They leave out anharmonicity, expansion, the glass transition and the configurational entropy.", "heat_capacity_j_per_g_k": {"100 K": 0.263, "150 K": 0.437, "200 K": 0.579, "250 K": 0.687, "300 K": 0.769, "400 K": 0.877, "500 K": 0.943, "600 K": 0.986}, "vibrational_entropy_at_300_k_j_per_k_and_mole_of_atoms": 15.4, "zero_point_energy_mev_per_atom": 92.5}, "vibrations": {"method": "Our sums over the same harmonic r²SCAN+rVV10 modes and Allen–Feldman diffusivities of our DFT code, with the cells pooled. A participation ratio is 1 where all atoms share a mode's energy equally.", "known_error": "They weren't checked against measurements. In four cells of various glasses, VASP's wavenumbers agreed within about 5 cm⁻¹ (root mean square). So small a cell describes the lowest band poorly, and overstates a localised mode's participation ratio.", "columns": ["per cent of the modes", "their mean diffusivity in mm²/s", "per cent of the conductivity at 300 K", "their mean participation ratio at Γ", "per cent of the infrared intensity at Γ, by the Born charges of cells 1 and 2"], "by_wavenumber_per_cm": {"0 to 200": [19.9, 0.696, 51.5, 0.38, 1.8], "200 to 400": [28.6, 0.409, 38.1, 0.4, 4.7], "400 to 600": [25.7, 0.136, 9.2, 0.26, 7.8], "600 to 800": [14.3, 0.041, 1.0, 0.08, 47.0], "800 to 1000": [6.3, 0.026, 0.2, 0.06, 22.8], "1000 to 1200": [0.7, 0.001, 0.0, 0.03, 1.2], "1200 to 1400": [0.3, 0.002, 0.0, 0.03, 0.0], "1400 to 1600": [0.4, 0.029, 0.0, 0.03, 8.1], "1600 to 1800": [0.1, 0.001, 0.0, 0.01, 1.5], "1800 to 2000": [0.2, 0.0, 0.0, 0.01, 0.5], "2000 to 2200": [2.7, 0.003, 0.0, 0.01, 4.4], "2200 to 2400": [0.2, 0.002, 0.0, 0.01, 0.3], "2600 to 2800": [0.1, 0.0, 0.0, 0.01, 0.0], "2800 to 3000": [0.3, 0.0, 0.0, 0.01, 0.0], "3000 to 3200": [0.4, 0.001, 0.0, 0.02, 0.0]}}, "run_times": ["r²SCAN+rVV10 relaxation, perturbation theory with a field and Allen–Feldman sums in our DFT code, 2 runs (107 atoms): 764 to 853 s each on 16 vCPUs (AMD EPYC).", "r²SCAN+rVV10 relaxation, perturbation theory and Allen–Feldman sums in our DFT code, 4 runs (107 to 112 atoms): 623 to 1,813 s each on 16 vCPUs (AMD EPYC)."]}